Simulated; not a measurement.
{"formula": "Ba6RhAu2", "space_group": "P2_1/c", "property": "orbital make-up of the electronic states", "method": {"name": "r²SCAN, with Löwdin's projections of the states", "program": "our DFT code", "known_error": "In our tests on 61 crystals, our DFT code and VASP agreed within 0.05 eV on a centre and 1 point on a share nine times in ten, but another choice of orbitals often changes a share by 10 to 60% of itself, and typically moves a centre by 0.1 eV, or by 0.3 for an early metal's d and 0.7 for a metal's p."}, "notes": ["Our DFT code projects the states on free atoms' orbitals, made orthogonal by Löwdin's method, and our own script averages over energy, so counts and shares are approximate.", "A shell's centre is the mean energy of the middle 80% of its filled states, over all its element's atoms, and its marks are the means around their 10% and 90% points. Its count includes its share of the bonds, so a formally empty shell has one too.", "Energies are from the Fermi level, and states are counted down to −12 eV, or −17 for Ba 5p. A shell may have gaps between its marks, so its centre is a mean and needn't be a level. Weight in a distant band can pull a mark far out, and the centre too.", "Densities of states are of both spins, and are converged to about 5%, except beside narrow peaks and in dips. Those at the Fermi level are averaged over about 0.1 eV, so beside a steep edge they take in its tail.", "The rest of the states lies in shells that aren't named, such as most elements' outer s, or in no orbital, as between the atoms. Most metals' empty p shells aren't projected on, so their neighbours' counts and shares take in part of that weight.", "The empty d shell of Ba is projected on for the shares, and not for the counts.", "The d shell of Ba is wide enough to take in part of the neighbours' states, so its weight at the Fermi level can be too high.", "These states are calculated without spin–orbit coupling, which would split Au 5d and Ba 5p."], "values": {"filled_shells": {"Ba 5p": {"electrons_per_atom": 6.0, "centre_eV": -14.34, "lower_mark_eV": -14.6, "upper_mark_eV": -14.1}, "Rh 4d": {"electrons_per_atom": 9.1, "centre_eV": -2.02, "lower_mark_eV": -2.2, "upper_mark_eV": -1.8}, "Au 5d": {"electrons_per_atom": 9.9, "centre_eV": -4.61, "lower_mark_eV": -4.7, "upper_mark_eV": -4.5}}, "states_at_the_fermi_level_per_eV_per_atom": 0.66, "mean_states_per_eV_per_atom_in_ranges_from_the_fermi_level": {"−1.5 to 0 eV": 0.52, "−0.3 to 0 eV": 0.57, "0 to 0.3 eV": 0.87, "0 to 1.5 eV": 1.27}, "shares_at_the_fermi_level_percent": {"Ba 5d": 69, "Rh 4d": 2, "Au 5d": 1, "the rest": 28}, "states_at_the_fermi_level_per_eV_per_atom_of_its_element": {"Ba 5d": 0.68, "Rh 4d": 0.12, "Au 5d": 0.021}}, "structure": {"cell": {"a": 7.92, "b": 8.425, "c": 13.425, "beta": 119.09}, "sites": [["Ba", "4e", 0.068, 0.0659, 0.2332], ["Ba", "4e", 0.2542, 0.6963, 0.0862], ["Ba", "4e", 0.3666, 0.1799, 0.0589], ["Rh", "2a", 0, 0, 0], ["Au", "4e", 0.33, 0.1048, 0.7811]], "relaxed_in": "r²SCAN", "starting_structure": "a calculated one from the Open Quantum Materials Database"}, "ground_state": {"method": "r²SCAN", "program": "our DFT code", "energy_above_hull_meV_per_atom": 0, "magnetic_order": "none"}, "notes_on_the_results": {"notes": ["Within 1.5 eV of the Fermi level the density of states, per eV and atom and averaged over about 0.1 eV, is highest (1.74) at +1.45 eV. Unaveraged, it is under 0.002, as in a gap or a very light band, from about −1.54 to −1.29 eV."]}, "run_times": {"this_property": ["Our DFT code, r²SCAN single point with density of states, 2 runs (18 atoms, 75 k-points, 432-point k-mesh for the density of states): 1.7 to 2.2 min each on 16 vCPUs (AMD EPYC).", "Of these, the runs added for the analysis of the shells (methods run: r²SCAN) used 27 vCPU-minutes.", "Of these, the runs added for the analysis of the Fermi level (methods run: r²SCAN) used 35 vCPU-minutes.", "A calculation may also rest on runs that weren't added for it."]}}